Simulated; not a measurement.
{"formula": "TaAu3Po4", "space_group": "P-43m", "property": "Mössbauer parameters", "of": {"nucleus": "197Au"}, "method": {"name": "r²SCAN+rVV10", "program": "dft", "known_error": "Those of linear gold(I) were 11 to 38% too small, and those of square-planar gold(III) up to 1.9 mm/s off, most of all where the measured one is near zero."}, "notes": ["Spin–orbit coupling is left out, which can move the gradients at and beside Ta, Au and Po. In our tests it moved some heavy elements' by next to nothing, and Bi's in Bi₂Se₃ by over half.", "The remaining notes are on the crystal's structure and ground state.", "Nearly all the compounds of Po from which the hull is built are copies of like elements' compounds, so a missing competing phase is likelier than usual.", "The ground state's two gaps alone don't show whether spin–orbit coupling has inverted the bands.", "Without spin–orbit coupling, the gap in r²SCAN+rVV10 of a compound of Pb, Bi or Po can be far wider than the real one, as it is in PbTe and Bi₂Te₃.", "With spin–orbit coupling a gap in r²SCAN+rVV10 is usually too narrow, unless the bands are inverted, so it needn't be nearer the real one than the gap without."], "values": {"sites": {"Au": {"isomer_shift_mm_per_s": null, "quadrupole_splitting_mm_per_s": -1.34, "Vzz_1e21_V_per_m2": -12.7, "asymmetry": 0, "Vzz_axis": "along ⟨100⟩"}}}, "structure": {"cell": {"a": 6.311}, "sites": [["Ta", "1a", 0, 0, 0], ["Au", "3d", 0.5, 0, 0], ["Po", "4e", 0.2598, 0.2598, 0.2598]], "relaxed_in": "r²SCAN+rVV10", "starting_structure": "a guess, made by putting other elements into another crystal's structure, with its cell estimated from like compounds, by learned potentials and a fit to DFT's volumes"}, "ground_state": {"method": "r²SCAN+rVV10", "program": "dft", "energy_above_hull_meV_per_atom": 64, "magnetic_order": "none"}, "notes_on_the_results": {"notes": ["The parameters are for atoms at rest. Velocities are for the γ ray of 77.3 keV. The splitting has the sign of eQVzz, for the ground level's tabulated quadrupole moment Q of +547 mb (Stone, IAEA, INDC(NDS)-0833, 2021).", "At Au the isomer shift comes out as +0.97 mm/s.", "By Löwdin's projections in the DFT code, Au's d orbitals hold 9.72 electrons, and dxy + dx²−y² − (dxz + dyz)/2 − dz² is +0.02, with z along the axis of Vzz. These counts move charge from anions to cations, so they compare only between sites with like neighbours, and to about 0.03 electron. A positive imbalance makes Vzz more positive, but uneven p orbitals, which aren't counted, often outweigh it.", "The isomer shift is against a source in Pt, from the density at the nucleus by a straight line that is fitted to the measured shifts of 12 sites. It misses those by nearly a fifth of their range, so the shift isn't given as a value."]}, "run_times": {"this_property": ["r²SCAN+rVV10 single point with electric field gradients (8 atoms, 256 k-points): 27 s on 4 vCPUs (Intel Xeon).", "r²SCAN+rVV10 single point (8 atoms, 256 k-points): 46 s on 4 vCPUs (Intel Xeon).", "Together these used 4.9 vCPU-minutes."]}}